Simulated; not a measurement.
{"formula": "SmNi2As2", "space_group": "P4/nmm", "property": "plasma frequency and Fermi velocity", "method": {"name": "r²SCAN", "program": "Our DFT code and BoltzTraP2 26.3.1", "known_error": "In our tests on 28 metals, its plasma frequencies missed the measured ones by 13% in the median and were mostly too high, most of all in the magnets Fe and FeSn, at 1.7 and 2.6 times the measured."}, "notes": ["BoltzTraP2 interpolated the bands from 2023 irreducible k-points. The sums over the Fermi surface are at 300 K, without spin–orbit coupling. The plasma frequency is Drude's, unscreened. All electrons are taken to have one mean free path λ, which isn't calculated. Correlations that make electrons heavier are left out.", "The remaining notes are on the crystal's structure and ground state.", "Sm is calculated as trivalent, with its 4f electrons held in the core, so their moment and levels are left out. Its PAW file is pslibrary's, regenerated with an added f projector that was set by agreement with VASP."], "caution": "The crystal's structure or ground state is in some doubt; see the notes after the results.", "structure": {"origin_choice": 2, "cell": {"a": 4.17, "c": 9.323}, "sites": [["Sm", "2c", 0.25, 0.25, 0.2475], ["Ni", "2a", 0.75, 0.25, 0], ["Ni", "2c", 0.25, 0.25, 0.6182], ["As", "2b", 0.75, 0.25, 0.5], ["As", "2c", 0.25, 0.25, 0.8709]], "relaxed_in": "r²SCAN", "starting_structure": "a calculated one from the Materials Project"}, "values": {"plasma_frequency_eV": 3.95, "rms_fermi_velocity_1e5_m_per_s": 5.43, "resistivity_times_mean_free_path_1e-16_ohm_m2": 18.0, "lowest_plasma_frequency_eV": 3.18, "highest_plasma_frequency_eV": 4.29, "resistivity_times_mean_free_path_along_best_axis_1e-16_ohm_m2": 14.9, "resistivity_times_mean_free_path_along_worst_axis_1e-16_ohm_m2": 30.6}, "ground_state": {"method": "r²SCAN", "program": "our DFT code", "energy_above_hull_meV_per_atom": 6, "magnetic_order_without_4f_moments": "none"}, "notes_on_the_results": {"notes": ["The plasma frequency is 4.29 eV in the ab plane and 3.18 along c, with a root mean square of 3.95. On their own k-mesh, these sums have 0.33 states per eV and atom at the Fermi level.", "The resistivity times λ is 14.9 × 10⁻¹⁶ Ω m² in the ab plane and 30.6 along c, with a harmonic mean of 18.0.", "The remaining notes are on the crystal's structure and ground state.", "Learned potentials relaxed some other structures of this formula and put them higher, and DFT didn't calculate them, so one may still be lower."]}, "run_times": {"this_property": ["Our DFT code, r²SCAN single point with band energies (10 atoms, 294 k-points, bands at 56 k-points): 23 s on 4 vCPUs (AMD EPYC).", "Our DFT code, r²SCAN single point with band energies, 9 runs (10 atoms, 294 k-points): from 11 s (bands at 126 k-points) to 31 s (bands at 798 k-points) on 16 vCPUs (AMD EPYC), summing to 2.9 min.", "BoltzTraP2, band interpolation and Boltzmann transport, 5 runs (10 atoms): from 5 s (6 bands, 56 irreducible k-points) to 44 s (7 bands, 2,023 irreducible k-points) on 4 vCPUs (AMD EPYC), summing to 69 s.", "Together these used 53 vCPU-minutes."]}}